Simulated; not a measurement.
{"formula": "AgZn3", "space_group": "P-6m2", "property": "relaxed structure and formation energy", "method": {"name": "r²SCAN", "program": "dft", "known_error": "On alloys and other crystals with few anions or none in our tests, it missed measured formation enthalpies by 0.05 eV per atom and volumes by 1.5% on average. Its competing phases and elements may have used one too. Put on one zero, their energies agreed within 0.13 meV per atom in nine of ten, but about one magnetic run in fifty ended in another state."}, "notes": ["A learned potential took the relaxation's first steps, and DFT finished it. No distortion of lower symmetry was looked for, except any that an order of spins or orbitals brings, so the crystal may be unstable against one.", "The hull is built from a list of measured and predicted phases of these elements, in the same method. Most of those were relaxed by a learned potential and then loosely by DFT, which in a few left the potential's cell as it was.", "In our tests the cohesive energies of 22 transition metals missed by 0.4 eV per atom on average, and a compound carries its elements' errors in proportion.", "The states at the Fermi level are averaged over about 0.1 eV.", "A label such as Zn1 counts that element's sites, in the structure's order.", "The formation energy is relative to fcc Ag and hcp Zn.", "The relaxed crystal is itself among the listed phases, one from the Materials Project."], "values": {"formation_energy_eV_per_atom": -0.02, "energy_above_hull_meV_per_atom": 19, "cohesive_energy_eV_per_atom": 1.84, "band_gap_eV": 0.0, "states_at_fermi_level_per_eV_per_atom": 0.23, "unenhanced_sommerfeld_coefficient_mJ_per_K2_per_mol_of_atoms": 0.54, "density_g_per_cm3": 8.42, "volume_Å3_per_atom": 14.99, "magnetic_order": "none", "dimensions_of_bonding": 3, "is_polar": false, "nearest_neighbours_Å": {"Zn–Zn": 2.67, "Ag–Zn": 2.75}, "neighbours": {"Ag": "6 Zn at 2.75 Å and 6 Ag at 2.83 Å [anticuboctahedron]", "Zn1": "12 Zn (6 at 2.67 and 6 at 2.83 Å) [anticuboctahedron]", "Zn2": "9 Zn (3 at 2.67 and 6 at 2.83 Å) and 3 Ag at 2.75 Å [anticuboctahedron]"}, "lowest_mixture_of_other_formulas": [{"formula": "AgZn2", "space_group": "Fd-3m", "share_of_atoms": 0.5, "formation_energy_eV_per_atom": -0.048, "structure_is_by_analogy": true}, {"formula": "AgZn5", "space_group": "P-62m", "share_of_atoms": 0.5, "formation_energy_eV_per_atom": -0.032, "structure_is_from": "OQMD"}], "energy_above_that_mixture_meV_per_atom": 19}, "measured": ["Measured on Ag0.25Zn0.75 (alloy, P63/mmc): band gap 0 eV (a metal, no gap).", "Measured on AgZn3 (P63/mmc): formation enthalpy -21.8 kJ/mol, or -0.0564 eV/atom (298 K).", "Measured on AgZn3 (P63/mmc): formation enthalpy -21.8 kJ/mol (298 K)."], "structure": {"cell": {"a": 2.83, "c": 8.646}, "sites": [["Ag", "1a", 0, 0, 0], ["Zn", "1b", 0, 0, 0.5], ["Zn", "2h", "1/3", "2/3", 0.2559]], "relaxed_in": "r²SCAN", "before_relaxation": {"source": "a calculated one from the Materials Project", "space_group": "P-6m2", "cell": {"a": 2.847, "c": 8.558}, "sites": [["Ag", "1a", 0, 0, 0], ["Zn", "1b", 0, 0, 0.5], ["Zn", "2h", "1/3", "2/3", 0.2568]]}}, "notes_on_the_results": {"notes": ["Another structure of this formula, one from the Materials Project in space group P6_3/mmc, lies 13 meV per atom below the crystal. That structure has a formation energy of −0.033 eV per atom and 14.8 Å³ per atom, and is listed with 8 atoms in its primitive cell. On its own mesh of k-points, that structure's gap is zero in r²SCAN.", "No lower state came from starting with parallel spins."]}, "run_times": {"relaxation_and_ground_state": ["r²SCAN single point, 4 runs (4 atoms): from 3 s (576 k-points, light settings) to 14 s (576 k-points, spin-polarised, light settings) on 4 vCPUs, summing to 32 s.", "r²SCAN relaxation, 2 runs (4 atoms, 6 steps): 9 s (845 k-points) and 19 s (4,232 k-points) on 4 vCPUs.", "r²SCAN single point with band energies (4 atoms, 980 k-points, bands at 300 k-points): 9 s on 4 vCPUs (AMD EPYC 9R45).", "Together these used 4.6 vCPU-minutes."]}}